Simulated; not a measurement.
{"formula": "UAs", "space_group": "Pm-3m", "property": "optical response and colour of a metal", "method": {"name": "r²SCAN", "program": "dft", "known_error": "In our tests on 21 metals, its reflectance near 633 nm missed the measured one by 4 percentage points in the median, but by 19 to 28 in copper, TiN and AuAl₂, and in an earlier test by 38 in VN."}, "notes": ["The spectrum is that of independent particles, without local fields or spin–orbit coupling. The free electrons' damping isn't calculated, but taken as 0.1 eV. The transitions between bands are smeared by 0.1 eV, and their lifetimes, which would smooth peaks and dips, are left out.", "A reflectance is a flat surface's at normal incidence, and the colour is that of its mirror reflection in daylight. They and ε are means over polarisations. The film is free-standing and has that mean ε, and the sunlight is AM1.5G. The sphere is far smaller than the wavelength, and a value for a range is a mean over photon energy. The dip is the lowest clear local minimum from 390 to 750 nm, and its place is only rough.", "These are the figures of the magnetic order that is given, and can change much with that order. The plasma energy and colour can be far off if the moments are false. Correlation, which makes the electrons of a narrow f band heavier, is left out, so the real plasma energies are probably lower. r²SCAN misplaces the f levels of uranium, so the transitions from or to them are unreliable.", "The lowest plasmon is taken as the first energy at which ε₁ rises through zero with an ε₂ under 2, or under 5 if that zero is sharp. The strongest peak of energy loss can lie far higher. Over 8 eV ε₁ often grazes zero, so the plasmon can be many eV wide, and another zero could have counted. Its energy hasn't been tested against measurement.", "The remaining notes are on the crystal's structure and ground state.", "A real form can lie above another if it is made at high pressure or temperature. DFT can also misrank two forms, as r²SCAN puts rutile above anatase, and hcp Co above bcc.", "A partly filled 5f shell has several states in r²SCAN, and a calculation can end in one that is up to 0.1 eV per atom above the lowest, with another gap and another ranking of the magnetic orders. In our tests, r²SCAN's volumes for metals with moments on uranium ran from 4% too small to 7% too large.", "DFT can miss strong correlation in the 5f bands of uranium, so the real states at the Fermi level may be quite different.", "r²SCAN can give a metal moments that are too large, or that the real one lacks, and can choose the wrong order."], "caution": "The crystal's structure or ground state is in some doubt; see the notes after the results.", "structure": {"cell": {"a": 3.54}, "sites": [["U", "1a", 0, 0, 0], ["As", "1b", 0.5, 0.5, 0.5]], "relaxed_in": "r²SCAN", "starting_structure": "a calculated one from the Materials Project"}, "values": {"unscreened_plasma_energy_of_free_electrons_eV": 1.55, "lowest_plasmon_eV": 15.95, "interband_onset_eV": null, "reflectance_percent": {"450 nm": 46, "550 nm": 47, "633 nm": 53, "650 nm": 53}, "permittivity_at_633_nm": {"ε1": 6.5, "ε2": 24}, "dip_in_reflectance": {"wavelength_nm": 400, "reflectance_percent": 40}, "interband_ε2": {"0.5 eV": 32, "0.75 eV": 22, "1 eV": 22, "1.25 eV": 22, "1.5 eV": 22, "2 eV": 22, "3 eV": 12, "5 eV": 13}, "colour_CIELAB": {"L*": 75, "a*": 3, "b*": 3, "C*": 4}, "sunlight_absorbed_by_an_opaque_piece_percent": 51, "daylight_through_a_10_nm_film_percent": 25, "absorption_of_a_small_sphere_in_water_um2_per_um3": {"400 to 700 nm": 13, "700 to 1350 nm": 3.9}, "mean_interband_ε2_from_800_to_2500_nm": 23}, "ground_state": {"method": "r²SCAN", "program": "dft", "energy_above_hull_meV_per_atom": 259, "magnetic_order": "ferromagnetic"}, "notes_on_the_results": {"notes": ["The mean ε₁ first rises through zero at 0.16 eV, but with an ε₂ of 122 that is too damped to count as a plasmon. The lowest zero that is sharp, or has little loss, is the plasmon at 15.95 eV.", "Up to 8 eV, the mean ε₂ of the transitions between bands has local peaks of 16 at 3.5 eV and 14 at 5.6 eV. It is already over 1 at 0.3 eV, the lowest energy that is looked at, so no onset is given. A clear window, in which it stays under 1 just above the plasmon, is looked for only where the plasmon lies under 5 eV.", "Between 0.5 and 5 eV, a small sphere of it in water absorbs with its most prominent peak at 4.28 eV, where its cross-section for each volume is 35 μm² per μm³ and ε is 2.2 + 9.6i. The sphere's plasmon needs ε₁ near −3.5 and a small ε₂.", "The remaining notes are on the crystal's structure and ground state.", "The crystal lies 259 meV per atom above another structure of this formula, one from the Materials Project in space group R-3m.", "The ground state's moments on uranium are the spins alone, without the orbital moments that spin–orbit coupling brings. The real moments on uranium, and their order, may be quite different, and in many such metals they vanish.", "Spin–orbit coupling takes the ground state's density of states at the Fermi level from 0.22 to 0.41 per eV per atom."]}, "run_times": {"this_property": ["r²SCAN single point with independent-particle optics (2 atoms, 4,394 k-points, 26 empty bands, k·p interpolation between the k-points, spin-polarised): 68 s on 4 vCPUs (AMD EPYC)."]}}